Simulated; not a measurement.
{"series": "Core levels after adsorption of HexSH on hydroxylated amorphous oxides", "what_changes": "the oxide", "about": "These values are gathered from the members' own records, and the series may have further members that aren't given here. A pair of members is compared in the methods that have both. The methods disagree on it if two put it in opposite orders, each by more than any stated margin, and it's otherwise too close to tell if one is within that margin. Signs are counted likewise. A percentage is null where the mean size is within the margin. Agreement between methods doesn't show that they're right.", "quantities": [{"quantity": "S 2p3/2 binding energy from the clean face's vacuum level, in eV", "methods_and_checks": ["Plane-wave PAW DFT in VASP 6.6.1, as the difference of total energies with and without a core hole, corrected on a surface for the hole's periodic images. Each functional takes the same structure, which r²SCAN+rVV10 in our DFT code relaxed, mostly from a learned potential's proposal. Each element's binding energies are tied to one measured line, so the functionals' agreement on their size shows little, and it's their changes between members that test them. The runs have a frozen core, and on our test molecules r²SCAN's 2p shifts of Al, Si, P and S were on average 6 to 7% larger than all-electron PySCF's, by up to 0.6 eV, and some metals' were off by as large a share or more. A small shift whose initial- and final-state parts nearly cancel can be off by a larger one. A member with unlike atoms of an element gives the sort that its note names. Unless the quantity names an element, that atom can be of another element from one member to the next, as the one that binds comes first. Outside metals each face has its own zero, its vacuum level, so a change of binding energy between faces includes that of their potentials, and spectra wouldn't show it as it stands. Members can differ in their site and coverage, and their own records have the known errors."], "members": [{"member": "amorphous Al₂O₃ with 7.2 OH per nm²", "note": "2p3/2 of S in HexSH, bonded to H and C, and to Al of the surface; its sort is unchecked against measurements", "r²SCAN": 169.24, "HSE06": 169.28, "PBEsol": 169.2}, {"member": "amorphous SiO₂ with 4.1 OH per nm²", "note": "2p3/2 of S in HexSH (which has no bond to the surface), bonded to H and C; its sort is unchecked against measurements", "r²SCAN": 169.17, "HSE06": 169.2, "PBEsol": 169.16}, {"member": "amorphous HfO₂ with 6.7 OH per nm²", "note": "2p3/2 of S in HexSH, bonded to H and C, and to Hf of the surface; its sort is unchecked against measurements", "r²SCAN": 168.08, "HSE06": 168.15, "PBEsol": 168.02}], "agreement": {"margin": 0.1, "all methods": {"on_each_member's_sign": {"agree": 3, "disagree": 0}, "on_each_pair's_order": {"agree": 2, "disagree": 0, "too_close_to_tell": 1}}, "HSE06 against r²SCAN": {"on_each_member's_sign": {"agree": 3, "disagree": 0}, "on_each_pair's_order": {"agree": 2, "disagree": 0, "too_close_to_tell": 1}, "mean_difference": 0.0467, "mean_absolute_difference_as_percent_of_the_mean_size": 0.0, "mean_absolute_difference_in_changes_between_members_as_percent_of_their_mean_size": 3.4}, "PBEsol against r²SCAN": {"on_each_member's_sign": {"agree": 3, "disagree": 0}, "on_each_pair's_order": {"agree": 2, "disagree": 0, "too_close_to_tell": 1}, "mean_difference": -0.0367, "mean_absolute_difference_as_percent_of_the_mean_size": 0.0, "mean_absolute_difference_in_changes_between_members_as_percent_of_their_mean_size": 4.3}}}, {"quantity": "C 1s binding energy from the clean face's vacuum level, in eV", "methods_and_checks": ["Plane-wave PAW DFT in VASP 6.6.1, as the difference of total energies with and without a core hole, corrected on a surface for the hole's periodic images. Each functional takes the same structure, which r²SCAN+rVV10 in our DFT code relaxed, mostly from a learned potential's proposal. Each element's binding energies are tied to one measured line, so the functionals' agreement on their size shows little, and it's their changes between members that test them. The runs have a frozen core, and on our test molecules r²SCAN's 2p shifts of Al, Si, P and S were on average 6 to 7% larger than all-electron PySCF's, by up to 0.6 eV, and some metals' were off by as large a share or more. A small shift whose initial- and final-state parts nearly cancel can be off by a larger one. A member with unlike atoms of an element gives the sort that its note names. Unless the quantity names an element, that atom can be of another element from one member to the next, as the one that binds comes first. Outside metals each face has its own zero, its vacuum level, so a change of binding energy between faces includes that of their potentials, and spectra wouldn't show it as it stands. Members can differ in their site and coverage, and their own records have the known errors."], "members": [{"member": "amorphous Al₂O₃ with 7.2 OH per nm²", "note": "1s of C in HexSH, bonded to 2 H, C and S; its sort is unchecked against measurements", "r²SCAN": 290.98, "HSE06": 291.02, "PBEsol": 290.94}, {"member": "amorphous SiO₂ with 4.1 OH per nm²", "note": "1s of C in HexSH (which has no bond to the surface), bonded to 2 H, C and S; its sort is unchecked against measurements", "r²SCAN": 291.08, "HSE06": 291.11, "PBEsol": 291.06}, {"member": "amorphous HfO₂ with 6.7 OH per nm²", "note": "1s of C in HexSH, bonded to 2 H, C and S; its sort is unchecked against measurements", "r²SCAN": 290.12, "HSE06": 290.19, "PBEsol": 290.05}], "agreement": {"margin": 0.1, "all methods": {"on_each_member's_sign": {"agree": 3, "disagree": 0}, "on_each_pair's_order": {"agree": 2, "disagree": 0, "too_close_to_tell": 1}}, "HSE06 against r²SCAN": {"on_each_member's_sign": {"agree": 3, "disagree": 0}, "on_each_pair's_order": {"agree": 2, "disagree": 0, "too_close_to_tell": 1}, "mean_difference": 0.0467, "mean_absolute_difference_as_percent_of_the_mean_size": 0.0, "mean_absolute_difference_in_changes_between_members_as_percent_of_their_mean_size": 4.2}, "PBEsol against r²SCAN": {"on_each_member's_sign": {"agree": 3, "disagree": 0}, "on_each_pair's_order": {"agree": 2, "disagree": 0, "too_close_to_tell": 1}, "mean_difference": -0.0433, "mean_absolute_difference_as_percent_of_the_mean_size": 0.0, "mean_absolute_difference_in_changes_between_members_as_percent_of_their_mean_size": 5.2}}}, {"quantity": "shift from the substrate's own line, of a surface atom that the species has changed, in eV", "methods_and_checks": ["Plane-wave PAW DFT in VASP 6.6.1, as the difference of total energies with and without a core hole, corrected on a surface for the hole's periodic images. Each functional takes the same structure, which r²SCAN+rVV10 in our DFT code relaxed, mostly from a learned potential's proposal. Each element's binding energies are tied to one measured line, so the functionals' agreement on their size shows little, and it's their changes between members that test them. The runs have a frozen core, and on our test molecules r²SCAN's 2p shifts of Al, Si, P and S were on average 6 to 7% larger than all-electron PySCF's, by up to 0.6 eV, and some metals' were off by as large a share or more. A small shift whose initial- and final-state parts nearly cancel can be off by a larger one. A member with unlike atoms of an element gives the sort that its note names. Unless the quantity names an element, that atom can be of another element from one member to the next, as the one that binds comes first. Outside metals each face has its own zero, its vacuum level, so a change of binding energy between faces includes that of their potentials, and spectra wouldn't show it as it stands. Members can differ in their site and coverage, and their own records have the known errors."], "members": [{"member": "amorphous Al₂O₃ with 7.2 OH per nm²", "note": "2p3/2 of surface Al bonded to 5 O, and to S of the species; its sort is unchecked against measurements", "r²SCAN": 0.55, "HSE06": 0.57, "PBEsol": 0.53}, {"member": "amorphous HfO₂ with 6.7 OH per nm²", "note": "4f7/2 of surface Hf bonded to 6 O, and to S of the species; its sort is unchecked against measurements", "r²SCAN": 0.18, "HSE06": 0.2, "PBEsol": 0.16}], "agreement": {"margin": 0.1, "all methods": {"on_each_member's_sign": {"agree": 2, "disagree": 0}, "on_each_pair's_order": {"agree": 1, "disagree": 0}}, "HSE06 against r²SCAN": {"on_each_member's_sign": {"agree": 2, "disagree": 0}, "on_each_pair's_order": {"agree": 1, "disagree": 0}, "mean_difference": 0.02, "mean_absolute_difference_as_percent_of_the_mean_size": 5.5, "mean_absolute_difference_in_changes_between_members_as_percent_of_their_mean_size": 0.0}, "PBEsol against r²SCAN": {"on_each_member's_sign": {"agree": 2, "disagree": 0}, "on_each_pair's_order": {"agree": 1, "disagree": 0}, "mean_difference": -0.02, "mean_absolute_difference_as_percent_of_the_mean_size": 5.5, "mean_absolute_difference_in_changes_between_members_as_percent_of_their_mean_size": 0.0}}}]}